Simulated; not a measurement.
{"formula": "KLiCeI5", "space_group": "C2/c", "property": "electric field gradients and quadrupole couplings", "method": {"name": "r²SCAN+U (U = 1 eV on Ce)", "program": "dft", "known_error": "In our tests on 74 crystals, none a known magnet or with a U, 83 quadrupole couplings lay typically 10% from the measured ones, but small ones can be far off, and in four salts with nearly degenerate d orbitals Fe's Mössbauer splittings were mostly 1.6 to 3 times too large."}, "notes": ["The gradients are for atoms at rest. Vzz is the tensor's principal value of largest size. A coupling is the size of eQVzz/h, for the isotope's tabulated quadrupole moment Q (Stone, IAEA, INDC(NDS)-0833, 2021). A site's number counts its element's sites in the structure's order.", "Spin–orbit coupling is left out, which can move the gradients at and beside Ce and I. In our tests it moved some heavy elements' by next to nothing, and Bi's in Bi₂Se₃ by over half.", "The gradients are those of the magnetic state, whose order, uneven filling of the orbitals or slight distortion can give a site a gradient or an asymmetry that the structure's symmetry forbids. Where it makes a site's atoms differ, the largest is given. An NQR line leaves out the hyperfine field of that order, which would split it.", "The remaining notes are on the crystal's structure and ground state.", "In our tests on UO₂, CeO₂ and CeF₃, the gap in r²SCAN+U was about 1 to 3 eV too narrow (against the measured gaps in Chen and Kaltsoyannis, J. Phys. Chem. C 126, 11426, 2022; Lukens et al., Chemical Science, 2023; and Itoh et al., Journal of Luminescence, 2009).", "r²SCAN+U can choose the wrong magnetic order, or give one to a crystal that really has none."], "caution": "Some of these results are doubtful; see the notes after them.", "values": {"sites": {"K": {"Vzz_1e21_V_per_m2": 1.6, "asymmetry": 0.57, "isotope": "39K", "quadrupole_coupling_size_MHz": 2.33, "highest_NQR_line_MHz": 1.23}, "Li": {"Vzz_1e21_V_per_m2": 0.017, "asymmetry": 0.66, "isotope": "7Li", "quadrupole_coupling_size_MHz": 0.016, "highest_NQR_line_MHz": 0.009}, "Ce": {"Vzz_1e21_V_per_m2": null}, "I1": {"Vzz_1e21_V_per_m2": 15.7, "asymmetry": 0.87, "Vzz_axis": "along c", "isotope": "127I", "quadrupole_coupling_size_MHz": 261, "highest_NQR_line_MHz": 70.5}, "I2": {"Vzz_1e21_V_per_m2": 11.2, "asymmetry": 0.48, "Vzz_axis": "at 42° to its shortest bond (to Li)", "isotope": "127I", "quadrupole_coupling_size_MHz": 187, "highest_NQR_line_MHz": 53.8}, "I3": {"Vzz_1e21_V_per_m2": 12.3, "asymmetry": 0.23, "Vzz_axis": "at 36° to its shortest bond (to Li)", "isotope": "127I", "quadrupole_coupling_size_MHz": 205, "highest_NQR_line_MHz": 61.0}}}, "structure": {"cell": {"a": 10.016, "b": 13.738, "c": 11.451, "beta": 112.53}, "sites": [["K", "4e", 0, 0.3684, 0.25], ["Li", "4e", 0, 0.6903, 0.25], ["Ce", "4a", 0, 0, 0], ["I", "4e", 0, 0.0996, 0.25], ["I", "8f", 0.134, 0.198, 0.6285], ["I", "8f", 0.1826, 0.4281, 0.9449]], "relaxed_in": "r²SCAN+U (U = 1 eV on Ce)", "starting_structure": "a calculated one from the Alexandria database"}, "ground_state": {"method": "r²SCAN+U", "program": "dft", "energy_above_hull_meV_per_atom": 37, "magnetic_order": "antiferromagnetic", "kind_of_order_is_decided_in_this_method": false}, "notes_on_the_results": {"notes": ["In 10²¹ V/m², Vzz comes out as +4.36 (asymmetry 0.47) at Ce. That isn't given as a value, since the f shell may be partly filled, and this calculation can't be relied on for which of its orbitals are filled.", "By Löwdin's projections, I1's p orbital along the axis of Vzz holds 1.69 electrons, and the two across it 1.85 each on average; I2's p orbital along the axis of Vzz holds 1.76 electrons, and the two across it 1.88 each on average; I3's p orbital along the axis of Vzz holds 1.76 electrons, and the two across it 1.89 each on average. These counts move charge from anions to cations, so they compare only between sites with like neighbours, and to about 0.03 electron. In our tests an imbalance of under 0.2 electron followed the gradient poorly.", "Where the asymmetry is near 1, Vzz's sign and axis say little.", "The remaining notes are on the crystal's structure and ground state.", "The competing phase LiI in space group P6_3mc has its ions in tetrahedra, and isn't the usual form, which is rock salt.", "The magnetic order is undecided, since the lowest states are too close to rank with confidence.", "The electrons with a U may settle in several states, and this is the lowest that a search found in this cell."]}, "run_times": {"this_property": ["r²SCAN+U single point with electric field gradients (16 atoms, 63 k-points, spin-polarised): 46 s on 16 vCPUs (AMD EPYC).", "r²SCAN+U single point (16 atoms, 63 k-points, spin-polarised): 2.3 min on 16 vCPUs (Intel Xeon).", "Together these used 49 vCPU-minutes."]}}